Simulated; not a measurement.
{"formula": "Ca4AgZn", "space_group": "P4/mmm", "property": "orbital make-up of the electronic states", "method": {"name": "r²SCAN, with Löwdin's projections of the states", "program": "our DFT code", "known_error": "In our tests on 61 crystals, our DFT code and VASP agreed within 0.05 eV on a centre and 1 point on a share nine times in ten, but another choice of orbitals often changes a share by 10 to 60% of itself, and typically moves a centre by 0.1 eV, or by 0.3 for an early metal's d and 0.7 for a metal's p."}, "notes": ["Our DFT code projects the states on free atoms' orbitals, made orthogonal by Löwdin's method, and our own script averages over energy, so counts and shares are approximate.", "A shell's centre is the mean energy of the middle 80% of its filled states, over all its element's atoms, and its marks are the means around their 10% and 90% points. Its count includes its share of the bonds, so a formally empty shell has one too.", "In our tests against measurement (in arXiv:1505.05245 and arXiv:2007.11150), r²SCAN put the d states of Zn and Cd 1.6 to 3.2 eV too high.", "Energies are from the Fermi level, and states are counted down to −12 eV, or −17 for Zn 3d. A shell may have gaps between its marks, so its centre is a mean and needn't be a level. Weight in a distant band can pull a mark far out, and the centre too.", "Densities of states are of both spins, and are converged to about 5%, except beside narrow peaks and in dips. Those at the Fermi level are averaged over about 0.1 eV, so beside a steep edge they take in its tail.", "The rest of the states lies in shells that aren't named, such as most elements' outer s, or in no orbital, as between the atoms. Most metals' empty p shells aren't projected on, so their neighbours' counts and shares take in part of that weight.", "The empty d shell of Ca is projected on for the shares, and not for the counts.", "The d shell of Ca is wide enough to take in part of the neighbours' states, so its weight at the Fermi level can be too high."], "structure": {"cell": {"a": 3.715, "c": 13.284}, "sites": [["Ca", "2g", 0, 0, 0.3673], ["Ca", "2h", 0.5, 0.5, 0.1351], ["Ag", "1a", 0, 0, 0], ["Zn", "1d", 0.5, 0.5, 0.5]], "relaxed_in": "r²SCAN", "starting_structure": "a calculated one from the Alexandria database"}, "values": {"filled_shells": {"Ag 4d": {"electrons_per_atom": 9.9, "centre_eV": -5.0, "lower_mark_eV": -5.2, "upper_mark_eV": -4.8}, "Zn 3d": {"electrons_per_atom": 10.0, "centre_eV": -7.15, "lower_mark_eV": -7.2, "upper_mark_eV": -7.1}}, "states_at_the_fermi_level_per_eV_per_atom": 0.58, "mean_states_per_eV_per_atom_in_ranges_from_the_fermi_level": {"−1.5 to 0 eV": 0.57, "−0.3 to 0 eV": 0.72, "0 to 0.3 eV": 0.69, "0 to 1.5 eV": 0.85}, "shares_at_the_fermi_level_percent": {"Ca 3d": 61, "Ag 4d": 1, "the rest": 39}, "states_at_the_fermi_level_per_eV_per_atom_of_its_element": {"Ca 3d": 0.53, "Ag 4d": 0.025, "Zn 3d": 0.006}}, "ground_state": {"method": "r²SCAN", "program": "our DFT code", "energy_above_hull_meV_per_atom": null, "magnetic_order": "antiferromagnetic"}, "notes_on_the_results": {"notes": ["Within 1.5 eV of the Fermi level the density of states, per eV and atom and averaged over about 0.1 eV, is highest (1.46) at +1.30 eV. Within 1.5 eV of the Fermi level it is lowest (0.35) at −1.05 eV.", "The remaining notes are on the crystal's structure and ground state.", "The spin density's absolute value adds up to 0.83 μB per formula unit, and the moments within atomic spheres, without their signs, to 0.08. Before it's relaxed, this state lies 2.0 meV per atom below the one without spin, and 2.4 on a finer k-mesh. DFT often gives a metal weak moments that the real one lacks, so this one's may not be real.", "The energy above the hull has no value, since the competing phases weren't searched for spins that no one atom holds, which could lower them too. The crystal's state without spin lies at least 20 meV per atom above the hull, by our list of measured and predicted phases in the same method, and perhaps much more."]}, "run_times": {"this_property": ["Our DFT code, r²SCAN single point with density of states, 2 runs (6 atoms, 300 k-points, 1,620-point k-mesh for the density of states, spin-polarised): 3.4 to 3.6 min each on 4 vCPUs (Intel Xeon).", "Our DFT code, r²SCAN single point with density of states, 2 runs (6 atoms, 300 k-points, 1,620-point k-mesh for the density of states, spin-polarised): 1.7 to 2.1 min each on 16 vCPUs (Intel Xeon).", "Together these used 89 vCPU-minutes.", "Of these, the runs added for the analysis of the shells (methods run: r²SCAN) used 41 vCPU-minutes.", "Of these, the runs added for the analysis of the Fermi level (methods run: r²SCAN) used 48 vCPU-minutes.", "A calculation may also rest on runs that weren't added for it."]}}